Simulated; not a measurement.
{"formula": "Li8CeSe6", "space_group": "R-3", "property": "refractive index and optical absorption", "method": {"name": "r²SCAN by independent particles, moved to HSE06's gap, without excitons, local fields, phonons or spin–orbit coupling", "program": "dft", "known_error": "In our tests on 54 crystals with direct gaps over 1.2 eV, it missed the refractive index measured below the gap by 3% on average, while Abbe numbers were about a quarter too high, and absorption near the edge was often only half the measured."}, "notes": ["r²SCAN misplaces the f levels of Ce, so the transitions from or to them are unreliable.", "The onsets share the error of HSE06's gap. In our three tests on gaps that end in an empty f level, HSE06 without spin–orbit coupling lay 0 to 1.1 eV above the measured optical gap.", "The remaining notes are on the crystal's structure and ground state.", "r²SCAN leaves the 4f electron of trivalent Ce at the Fermi level, which can make an insulator a metal. A partly filled 4f shell has several states in r²SCAN, and a calculation can end in one that is up to 0.1 eV per atom above the lowest.", "The gap in r²SCAN is typically 20 to 30% too narrow, by our tests."], "caution": "Some of these results are doubtful; see the notes after them.", "structure": {"cell": {"a": 7.187, "c": 20.203}, "sites": [["Li", "6c", 0, 0, 0.3364], ["Li", "18f", 0.0067, 0.3477, 0.8769], ["Ce", "3a", 0, 0, 0], ["Se", "18f", 0.0045, 0.3277, 0.081]], "relaxed_in": "r²SCAN", "starting_structure": "a calculated one, made by putting other elements into a structure from the Materials Project or the Crystallography Open Database and relaxing it with the learned potential PET-OMat"}, "values": {"refractive_index_at_long_wavelengths": 2.29, "electronic_permittivity": 5.27, "refractive_index_at_589_nm": 2.58, "refractive_index_at_589_nm_by_polarisation": {"across c": 2.56, "along c": 2.62}, "birefringence_at_long_wavelengths": 0.037, "birefringence_at_589_nm": 0.061, "abbe_number": null, "onset_of_direct_absorption_at_1_per_μm_eV": 2.41, "onset_above_band_gap_eV": 0.35, "onset_of_direct_absorption_at_10_per_μm_eV": 2.53, "direct_absorption_at_589_nm_per_μm": 0, "efficiency_of_an_ideal_solar_cell_0.5_μm_thick_by_direct_absorption_percent": 12.9}, "ground_state": {"method": "r²SCAN", "program": "dft", "energy_above_hull_meV_per_atom": 20, "magnetic_order": "none"}, "notes_on_the_results": {"notes": ["Every transition is moved up by 1.04 eV, which makes the least direct gap 2.22 eV, as in HSE06. The band gap in HSE06 is 2.06 eV, and without phonons nothing is absorbed between the two.", "The transition across r²SCAN's least direct gap, at Γ, is forbidden or nearly so: its Kane energy 2|p|²/m is under 0.01 eV. The first transition at that point whose mean Kane energy is 1 eV or more lies 2.94 eV higher.", "The polarisations' onsets lie close together: their spread, from where one reaches 1 per μm to where all do, is 0.04 eV.", "Up to 9 eV, the mean ε₂, smoothed by 0.1 eV, has peaks of 5.3 at 2.8 eV, 5.6 at 5.7 eV and 8.4 at 7.6 eV.", "The mean index rises by 0.6407 from 656 to 486 nm, for an Abbe number of 2.5, which doesn't count, since the crystal absorbs at or near those wavelengths.", "Sunlight (AM1.5G) offers 13.2 mA/cm² above the band gap of 2.06 eV, of which a film 500 nm thick on a mirror, with no reflection at its front, absorbs 8.0 by direct transitions. With only the radiative loss of a perfect absorber with that gap, a film's efficiency would be 12.9%.", "Spin–orbit coupling, which is left out, narrows the least direct gap by 0.22 eV, and may move the onsets by as much. The absorption at 589 nm could then be much stronger.", "The remaining notes are on the crystal's structure and ground state.", "Its Ce comes out tetravalent, with no moment, which is doubtful in a compound without N, O, F or Cl: in our tests Ce was trivalent in all 30 such compounds that had a gap and a measured structure, though most of their formulas ask for that. So the real crystal, if it exists, may have moments on Ce, and then a narrower gap or none, whatever the method's usual error."]}, "run_times": {"this_property": ["HSE06 single point (15 atoms, 4×4×4 k-mesh): 2.6 min on 16 vCPUs (Intel Xeon).", "r²SCAN single point with independent-particle optics (15 atoms, 4×4×4 k-mesh, 137 bands, k·p interpolation between the k-points): 33 s on 4 vCPUs (AMD EPYC).", "r²SCAN single point with independent-particle optics (15 atoms, 4×4×4 k-mesh, 1 k-point for the optics, 34 empty bands): 18 s on 4 vCPUs (AMD EPYC).", "Together these used 46 vCPU-minutes."]}}